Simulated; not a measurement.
{"formula": "HfZr5Al2", "space_group": "Pbam", "property": "electric field gradients and quadrupole couplings", "method": {"name": "r²SCAN", "program": "dft", "known_error": "In our tests on 74 crystals, 83 quadrupole couplings of various elements lay typically 10% from the measured ones, and within 25% four times in five, though small ones can be far off."}, "notes": ["The gradients are for atoms at rest. Vzz is the tensor's principal value of largest size. A coupling is the size of eQVzz/h, for the isotope's tabulated quadrupole moment Q (Stone, IAEA, INDC(NDS)-0833, 2021). A site's number counts its element's sites in the structure's order.", "Spin–orbit coupling is left out, which can move the gradients at and beside Hf. In our tests it moved some heavy elements' by next to nothing, and Bi's in Bi₂Se₃ by over half."], "caution": "Some of these results are doubtful; see the notes after them.", "structure": {"cell": {"a": 6.174, "b": 12.359, "c": 4.367}, "sites": [["Hf", "2a", 0, 0, 0], ["Zr", "2c", 0, 0.5, 0], ["Zr", "4g", 0.0001, 0.2492, 0], ["Zr", "4h", 0.2495, 0.8755, 0.5], ["Al", "4h", 0.2478, 0.1242, 0.5]], "relaxed_in": "r²SCAN", "starting_structure": "a calculated one from the Alexandria database"}, "values": {"sites": {"Hf": {"Vzz_1e21_V_per_m2": -4.31, "asymmetry": 0.03, "isotope": "177Hf", "quadrupole_coupling_size_MHz": 351, "highest_NQR_line_MHz": 75.3}, "Zr1": {"Vzz_1e21_V_per_m2": 0.82, "asymmetry": 0.84, "isotope": "91Zr", "quadrupole_coupling_size_MHz": 3.47, "highest_NQR_line_MHz": 0.942}, "Zr2": {"Vzz_1e21_V_per_m2": null}, "Zr3": {"Vzz_1e21_V_per_m2": null}, "Al": {"Vzz_1e21_V_per_m2": -0.11, "asymmetry": 0.17, "Vzz_axis": "at 41° to its shortest bond (to Zr)", "isotope": "27Al", "quadrupole_coupling_size_MHz": 0.382, "highest_NQR_line_MHz": 0.114}}}, "ground_state": {"method": "r²SCAN", "program": "dft", "energy_above_hull_meV_per_atom": 14, "magnetic_order": "none"}, "notes_on_the_results": {"notes": ["In 10²¹ V/m², Vzz comes out as +0.59 (asymmetry 0.25) at Zr2 and −0.22 (asymmetry 0.31) at Zr3. That isn't given as a value, since it changes much with the k-points.", "At Al, a coarser mesh of k-points changes the gradient by 6%.", "By Löwdin's projections, Al's p orbital along the axis of Vzz holds 0.86 electrons, and the two across it 0.86 each on average. These counts move charge from anions to cations, so they compare only between sites with like neighbours, and to about 0.03 electron. In our tests an imbalance of under 0.2 electron followed the gradient poorly.", "At Hf and Zr1, a coarser mesh of k-points may change the gradient by up to a quarter, or by 0.04 × 10²¹ V/m² where it is small.", "Where the asymmetry is near 1, Vzz's sign and axis say little."]}, "run_times": {"this_property": ["r²SCAN single point with electric field gradients, 2 runs (16 atoms): 11 s (252 k-points) and 27 s (576 k-points) on 16 vCPUs (AMD EPYC).", "r²SCAN single point (16 atoms, 252 k-points): 19 s on 16 vCPUs (AMD EPYC).", "Together these used 15 vCPU-minutes."]}}